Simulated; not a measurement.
{"formula": "NaBr", "space_group": "Fm-3m", "property": "the elastic constants, and the bulk, shear and Young's moduli", "method": {"name": "small strains, starting from the crystal as relaxed in vdW-DF2", "program": "VASP 6.6.1", "run_in": "vdW-DF2", "as_run": ["VASP strained the relaxed crystal, in vdW-DF2."], "in_general": "The cell is strained slightly along each independent direction, its atoms are relaxed, and the elastic constants are read from the stresses, in the ground state's own method and magnetic order. The moduli are Hill's means for a dense polycrystal at 0 K. They say how a perfect crystal gives at first, and nothing of when it yields or breaks. Our DFT code, VASP or ABINIT gives the forces and stresses, and our own scripts fit the constants to them. Outside our DFT code they also relax the atoms, and they correct VASP's stress for its cutoff."}, "notes": ["VASP strained the relaxed crystal, in vdW-DF2."], "structure": {"cell": {"a": 6.045}, "sites": [["Na", "4a", 0, 0, 0], ["Br", "4b", 0.5, 0.5, 0.5]], "relaxed_in": "vdW-DF2", "starting_structure": "a measured one from the Crystallography Open Database"}, "values": {"bulk_modulus_in_GPa": 21, "shear_modulus_in_GPa": 12, "Young's_modulus_in_GPa": 31}, "notes_on_the_results": {"notes": ["Elastic constants in GPa (atoms relaxed under strains of about 1%): C₁₁ = 42.9, C₁₂ = 10.6, C₄₄ = 10.4.", "A polycrystal, by Hill's mean: bulk modulus 21.3 GPa, shear modulus 12.5 GPa, Young's modulus 31.3 GPa, Poisson's ratio 0.26."]}, "run_times": {"this_calculation": ["The learned potential PET-OMat, finite-difference Hessian to precondition DFT's relaxation, 2 runs (2 atoms): 1 s each on 4 vCPUs (AMD EPYC).", "VASP, vdW-DF2 relaxation in a fixed cell for the elastic constants, 2 runs (2 atoms, 7×7×7 k-mesh, 1 step): 44 to 99 s each on 16 vCPUs (Intel Xeon).", "Together these used 38 vCPU-minutes."]}}